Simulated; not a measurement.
{"property": "core-level binding energies and their shifts (XPS)", "surface": "bare C54-TiSi₂(001)", "species": "GaEt3 (triethylgallium), adsorbed whole. Its Ga is bonded to 1 Si and 1 Ti of the surface; 3 of its C are each bonded to 1 Ti of the surface; 3 of its H are each bonded to 1 Ti of the surface.", "structure_from": "r²SCAN+rVV10 in our DFT code relaxed it, after a search with a learned potential. It's the lowest structure found in which the adsorbate stays whole, but the search also met a lower product of a reaction. In that functional it lies at -2.07 eV from the clean slab and the free adsorbate.", "series": ["Core levels after adsorption of compounds of Ga on bare C54-TiSi₂(001), changing the ligands", "Core levels after adsorption of GaEt3 on bare silicides and aluminides, changing the compound"], "slab": "The slab was cut from the bulk crystal, with 4 atomic layers. The lowest 2 are held at the bulk's places. Here its cell has 32 Ti, 64 Si, Ga, 6 C and 15 H in all, on 1.57 nm², which makes 0.64 of the added species per nm². This four-layer slab takes a slight (2×1) distortion, which is calculated and not a measured one. The clean face is metastable, as a rearranged form of a slab of 96 atoms lies about 1.1 eV lower in r²SCAN+rVV10.", "definition": "A binding energy is the energy that takes one electron out of that atom's core shell, with the other electrons relaxed and the nuclei held, as in the main line of an X-ray photoelectron spectrum (XPS). It counts from the Fermi level. For a shift from a gas, the clean face's work function is added. A shift is this line less the other, so that a positive one is a higher binding energy. Its initial-state part is the change in the depth of the shell's Kohn–Sham level without a hole, and its final-state part is the rest, which is negative where the hole is better screened. Satellites, multiplets and vibrations are left out.", "method": "Plane-wave PAW DFT in VASP 6.6.1, in r²SCAN, RPBE and PBEsol, all on that one structure, with a cutoff of 450 eV, real-space projectors, Gaussian smearing of 0.15 eV, a Γ-centred 3×3 mesh, and the Coulomb kernel cut off across the vacuum. The PAW files are Ti_sv, Si_GW, Ga_d, C and H. Each energy is the difference of two self-consistent total energies, with and without the hole (ΔSCF). The hole is spherical and has no spin, and the rest of the core is frozen. The runs have no spin. The electron goes to the Fermi level. Our own classical correction, for a charge and its mirror image with the calculated dipole, takes out the repulsion of the hole's periodic images. Charges are Bader's, from critic2, and count the hole's own. They're only a rough guide to a shift, since a hole makes its atom's basin swell, and the border between two atoms of one element moves easily. So a species' gain of Bader electrons overstates what the hole draws from the slab, most of all where its atom is bonded to the surface. A bond here is a distance within about 0.4 Å of the sum of two covalent radii.", "scale": "The calculation gives only differences, so each functional is made to match one measured line of each element, which no shift depends on: Ga 2p3/2 at 1116.4 eV from the Fermi level in gallium (as given by the X-Ray Data Booklet); C 1s at 290.84 eV in CH4 gas (as given by Wang and Chong, 2025); Ti 2p3/2 at 453.8 eV from the Fermi level in titanium (as given by the X-Ray Data Booklet); Si 2p3/2 at 107.1 eV in SiH4 gas (our estimate from the 107.3 eV that Ozaki et al., 2016 give for Si 2p, which we take for the doublet's centre).", "known_errors": "Our lab check was on faces of metals, clean and with atoms or small molecules. r²SCAN missed 19 measured shifts of the substrate's own top atoms by 0.07 eV on average, or 20% of their mean size (RPBE by 0.06 eV and PBEsol by 0.06 eV), and by 0.1 at most, and had the right sign in 15 of the 15 of 0.2 eV or more. It missed 34 binding energies by 0.20 eV on average, or 0.05% (RPBE by 0.26 eV and PBEsol by 0.27 eV), and by 0.7 at most. In a change of those from one species or surface to another it missed by 0.29 eV, or 23% of the changes' mean size. That met our own marks. It had no case like this one, with such a species on this sort of substrate, so these values' errors may be larger. The scale of Ga and Ti is set in a metallic crystal, and carries over to other materials less well. On such scales r²SCAN's binding energies of gases were off from measurements by -0.1 to +0.1 eV for Sn, -1.2 to -0.3 eV for Ti, -1.1 to -0.3 eV for Cr, +0.3 to +0.4 eV for Fe and +0.2 to +0.9 eV for Co (at most 0.3%), and no other element was tested. A distance between such a line and another element's has that error too, and shifts between like compounds should be surer. On the molecules by which we chose the PAW files, r²SCAN's shifts differed on average from those of all-electron PySCF, whose whole core relaxes, by 0.04 eV for Ga (2%; 4 molecules; 0.29 eV in the final-state part alone), 0.05 eV for C (1%; 10 molecules; 0.03 eV in the final-state part alone), 0.09 eV for Ti (3%; 3 molecules; 0.10 eV in the final-state part alone) and 0.18 eV for Si (7%; 6 molecules; 0.11 eV in the final-state part alone). In tests on Al, Cu or Ru, a line moved by 0.02 eV on average and 0.07 at most with the holes twice as far apart, at the same coverage (6 holes, in PBEsol); by 0.01 eV on average and 0.02 at most with a finer k-mesh (6 holes, in PBEsol); by 0.04 eV on average and 0.14 at most with a cutoff of 600 eV and exact projectors (6 holes, in r²SCAN). At the top of a tall species the holes' distance moved one by 0.11 eV. No thicker slab of a metal was tested. No shift of a surface species from a free molecule was checked against measurements, and such a one also has the error of the face's vacuum level. The lines are for this coverage, and include the field of the species in the other cells. In three PBEsol tests outside metals, a quarter of the coverage moved a line by 0.14 to 0.37 eV, or 14 to 27% of the species' change to the vacuum level. A line also depends on its structure: bonds 0.02 Å shorter moved one molecule's Hf 4f by 0.22 eV.", "substrate": {"about": "Its own lines are of a hole in a supercell of 108 atoms of the bulk crystal, at the slab's calculated lattice. The scales' crystals have lattices of their own, so even a pure metal's line can differ a little from the one that sets its scale.", "binding_energy_eV": {"Ti 2p3/2": {"r²SCAN": 453.35, "RPBE": 453.39, "PBEsol": 453.36}, "Si 2p3/2": {"r²SCAN": 98.97, "RPBE": 99.08, "PBEsol": 99.16}}, "clean_face's_work_function_eV": {"r²SCAN": 3.76, "RPBE": 3.66, "PBEsol": 3.84}, "work_function_with_the_species_in_r²SCAN_eV": 3.59}, "lines": [{"line": "Ga 2p3/2", "atom": "Ga1", "which_is": "Ga in GaEt3, bonded to 3 C, and to Si and Ti of the surface", "atoms_like_it_with_itself": 1, "bond_lengths_ang": {"C": [2.01, 2.03, 2.09], "surface Si": [2.5], "surface Ti": [2.92]}, "height_over_the_clean_face's_outermost_heavy_atom_ang": 2.4, "binding_energy_eV": {"r²SCAN": 1116.15, "RPBE": 1116.1, "PBEsol": 1116.07}, "shifts": [{"from": "free GaEt3's Ga bonded to 3 C", "eV": {"r²SCAN": -2.85, "RPBE": -2.85, "PBEsol": -2.75}, "initial-state_part_in_r²SCAN_eV": -0.2, "final-state_part_in_r²SCAN_eV": -2.65}], "in_r²SCAN": {"bader_charge_without_and_with_the_hole_e": [0.98, 0.97], "species'_gain_of_bader_electrons_with_the_hole": 0.8, "correction_for_the_hole's_images_already_included_eV": -0.02}}, {"line": "C 1s", "atom": "C2", "which_is": "C in GaEt3, bonded to 2 H, C and Ga, and to Ti of the surface", "atoms_like_it_with_itself": 1, "bond_lengths_ang": {"H": [1.1, 1.12], "C": [1.53], "Ga": [2.09], "surface Ti": [2.48]}, "height_over_the_clean_face's_outermost_heavy_atom_ang": 2.6, "binding_energy_eV": {"r²SCAN": 284.11, "RPBE": 284.11, "PBEsol": 284.2}, "shifts": [{"from": "free GaEt3's C bonded to 2 H, C and Ga", "eV": {"r²SCAN": -1.61, "RPBE": -1.67, "PBEsol": -1.57}, "initial-state_part_in_r²SCAN_eV": 0.85, "final-state_part_in_r²SCAN_eV": -2.46}], "in_r²SCAN": {"bader_charge_without_and_with_the_hole_e": [-0.45, -1.19], "species'_gain_of_bader_electrons_with_the_hole": 0.54, "correction_for_the_hole's_images_already_included_eV": -0.02}}, {"line": "C 1s", "atom": "C3", "which_is": "C in GaEt3, bonded to 3 H and C, and to Ti of the surface", "atoms_like_it_with_itself": 2, "bond_lengths_ang": {"H": [1.09, 1.1, 1.11], "C": [1.53], "surface Ti": [2.76]}, "height_over_the_clean_face's_outermost_heavy_atom_ang": 2.7, "binding_energy_eV": {"r²SCAN": 285.0, "RPBE": 284.96, "PBEsol": 284.95}, "shifts": [{"from": "free GaEt3's C bonded to 3 H and C", "eV": {"r²SCAN": -1.56, "RPBE": -1.65, "PBEsol": -1.55}, "initial-state_part_in_r²SCAN_eV": 0.9, "final-state_part_in_r²SCAN_eV": -2.46}], "in_r²SCAN": {"bader_charge_without_and_with_the_hole_e": [-0.06, -1.12], "species'_gain_of_bader_electrons_with_the_hole": 0.43, "range_of_the_like_atoms'_initial-state_shifts_from_this_one_eV": [0.0, 0.06], "correction_for_the_hole's_images_already_included_eV": -0.03}}, {"line": "C 1s", "atom": "C4", "which_is": "C in GaEt3, bonded to 2 H, C and Ga", "atoms_like_it_with_itself": 2, "bond_lengths_ang": {"H": [1.09, 1.1], "C": [1.53], "Ga": [2.01]}, "height_over_the_clean_face's_outermost_heavy_atom_ang": 3.2, "binding_energy_eV": {"r²SCAN": 283.82, "RPBE": 283.83, "PBEsol": 283.91}, "shifts": [{"from": "free GaEt3's C bonded to 2 H, C and Ga", "eV": {"r²SCAN": -1.9, "RPBE": -1.95, "PBEsol": -1.86}, "initial-state_part_in_r²SCAN_eV": 0.08, "final-state_part_in_r²SCAN_eV": -1.98}], "in_r²SCAN": {"bader_charge_without_and_with_the_hole_e": [-0.33, -1.15], "species'_gain_of_bader_electrons_with_the_hole": 0.48, "range_of_the_like_atoms'_initial-state_shifts_from_this_one_eV": [0.0, 0.12], "correction_for_the_hole's_images_already_included_eV": -0.05}}, {"line": "C 1s", "atom": "C5", "which_is": "C in GaEt3, bonded to 3 H and C", "atoms_like_it_with_itself": 1, "bond_lengths_ang": {"H": [1.09, 1.09, 1.1], "C": [1.53]}, "height_over_the_clean_face's_outermost_heavy_atom_ang": 3.4, "binding_energy_eV": {"r²SCAN": 285.05, "RPBE": 285.04, "PBEsol": 285.0}, "shifts": [{"from": "free GaEt3's C bonded to 3 H and C", "eV": {"r²SCAN": -1.51, "RPBE": -1.58, "PBEsol": -1.5}, "initial-state_part_in_r²SCAN_eV": 0.41, "final-state_part_in_r²SCAN_eV": -1.92}], "in_r²SCAN": {"bader_charge_without_and_with_the_hole_e": [0.04, -1.11], "species'_gain_of_bader_electrons_with_the_hole": 0.43, "correction_for_the_hole's_images_already_included_eV": -0.07}}, {"line": "Ti 2p3/2", "atom": "Ti6", "which_is": "surface Ti bonded to H and 8 Si, and to C and Ga of the species", "atoms_like_it_with_itself": 1, "bond_lengths_ang": {"H": [2.04], "Si": "2.60 to 2.98", "species C": [2.48], "species Ga": [2.92]}, "height_over_the_clean_face's_outermost_heavy_atom_ang": 0.1, "binding_energy_eV": {"r²SCAN": 454.08, "RPBE": 454.06, "PBEsol": 454.03}, "shifts": [{"from": "the substrate's own line", "eV": {"r²SCAN": 0.73, "RPBE": 0.66, "PBEsol": 0.67}, "initial-state_part_in_r²SCAN_eV": 1.11, "final-state_part_in_r²SCAN_eV": -0.38}], "in_r²SCAN": {"bader_charge_without_and_with_the_hole_e": [1.32, 0.91], "correction_for_the_hole's_images_already_included_eV": 0.0}}, {"line": "Si 2p3/2", "atom": "Si7", "which_is": "surface Si bonded to 4 Ti and Si, and to Ga of the species", "atoms_like_it_with_itself": 1, "bond_lengths_ang": {"Ti": [2.55, 2.68, 2.78, 2.8], "Si": [2.57], "species Ga": [2.5]}, "height_over_the_clean_face's_outermost_heavy_atom_ang": 0.0, "binding_energy_eV": {"r²SCAN": 99.05, "RPBE": 99.15, "PBEsol": 99.26}, "shifts": [{"from": "the substrate's own line", "eV": {"r²SCAN": 0.08, "RPBE": 0.07, "PBEsol": 0.11}, "initial-state_part_in_r²SCAN_eV": 0.21, "final-state_part_in_r²SCAN_eV": -0.13}], "in_r²SCAN": {"bader_charge_without_and_with_the_hole_e": [-0.62, -1.1], "correction_for_the_hole's_images_already_included_eV": 0.0}}, {"line": "Ti 2p3/2", "atom": "Ti8", "which_is": "surface Ti bonded to H and 8 Si, and to C of the species", "atoms_like_it_with_itself": 2, "bond_lengths_ang": {"H": [2.18], "Si": "2.55 to 2.85", "species C": [2.76]}, "height_over_the_clean_face's_outermost_heavy_atom_ang": 0.0, "binding_energy_eV": {"r²SCAN": 453.83, "RPBE": 453.83, "PBEsol": 453.81}, "shifts": [{"from": "the substrate's own line", "eV": {"r²SCAN": 0.47, "RPBE": 0.44, "PBEsol": 0.45}, "initial-state_part_in_r²SCAN_eV": 0.86, "final-state_part_in_r²SCAN_eV": -0.39}], "in_r²SCAN": {"bader_charge_without_and_with_the_hole_e": [1.25, 0.85], "correction_for_the_hole's_images_already_included_eV": 0.0}}], "agreement_of_the_functionals": {"shifts_whose_sign_they_agree_on": 7, "shifts_whose_sign_they_disagree_on": 0, "other_shifts_within_0.1_eV_of_zero_in_one_or_more": 1, "their_mean_span": "0.08 eV, or 6% of the shifts' mean size"}, "clean_face's_top_atoms'_binding_energies_in_r²SCAN_eV": ["Si bonded to 2 Si and 4 Ti, 0.1 Å deep: 99.04", "Ti bonded to 8 Si, 0.1 Å deep: 453.74", "Ti bonded to 10 Si, 2.2 Å deep: 453.35", "Ti bonded to 10 Si, 2.1 Å deep: 453.68", "Si bonded to 2 Si and 5 Ti, 2.2 Å deep: 99.11"], "structure": {"about": "In Å, with z along the outward normal. The atoms with lines are numbered, and the rest of the species and the slab's nearest atoms follow.", "cell_ang": [[12.547, 0.0, 0.0], [-1.763, 12.492, 0.0], [0.0, 0.0, 21.0]], "atoms": ["Ga1 0.00 0.00 0.00", "C2 -1.65 -1.27 0.21", "C3 2.93 -0.09 0.36", "C4 1.65 -0.79 0.84", "C5 -1.25 -2.46 1.08", "Ti6 -1.40 -1.23 -2.26", "Si7 0.43 0.73 -2.36", "Ti8 3.18 0.23 -2.37", "H -2.11 -3.07 1.37", "H -0.54 -3.11 0.57", "H -0.77 -2.12 2.01", "H -2.30 -0.58 0.77", "H -2.39 -1.66 -0.53", "H 2.76 0.94 -0.01", "H 3.71 0.00 1.13", "H 3.42 -0.71 -0.42", "H 1.74 -1.87 0.68", "H 1.53 -0.64 1.92", "C -0.36 3.07 0.29", "C -0.38 1.72 1.00", "H -1.27 3.17 -0.33", "H -0.37 3.93 0.96", "H 0.56 3.19 -0.31", "H -1.35 1.60 1.50", "H 0.37 1.74 1.80", "Ti -0.47 3.36 -2.35", "Ti 0.84 -0.51 -4.54", "Si 3.56 -1.09 -4.51", "Si -0.02 2.07 -4.51", "Si -1.90 0.04 -4.48", "Si 2.28 2.67 -2.47", "Si 2.62 1.53 -4.56", "Si -0.62 -3.74 -2.42", "Si -0.96 -2.55 -4.52", "Si 4.01 -2.48 -2.37", "Si 1.37 -1.84 -2.48", "Si 5.83 -0.48 -2.44", "Si -2.34 1.42 -2.39", "Si -3.16 -3.61 -2.45", "Si 4.81 2.57 -2.42", "Si -4.19 -0.56 -2.46", "Si -3.26 3.83 -2.41", "Ti 5.32 1.04 -4.47", "Ti -3.66 -2.08 -4.48", "Si 1.24 5.68 -2.44", "Si -1.29 5.84 -2.43"]}, "run_times": ["the ground state of a slab in VASP, in PBEsol and then RPBE and then r²SCAN (118 atoms): 2,860 s on 16 vCPUs (AMD EPYC).", "a core hole of a slab in VASP, in PBEsol and then RPBE and then r²SCAN, 8 runs (118 atoms): 2,723 to 5,430 s each on 16 vCPUs (AMD EPYC, Intel Xeon)."]}